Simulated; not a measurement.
{"formula": "Ag3AlF8", "space_group": "P1", "property": "magnetic ground state among collinear orders", "method": {"name": "r²SCAN", "program": "dft", "known_error": "On oxides and halides that come out as metals without a U in our tests, it told rightly whether a magnet has a net moment or is an antiferromagnet in 25 of 44, and gave moments to 32 of 38 that have no magnetic order. Its competing phases and elements may have used one too. Put on one zero, their energies agreed within 0.13 meV per atom in nine of ten, but about one magnetic run in fifty ended in another state."}, "notes": ["The moments are spins alone, and a site's is that within a sphere whose radius is about 0.4 of its atom's shortest bond.", "A label such as Ag1 counts that element's sites, in the structure's order.", "Without a U, r²SCAN can turn an insulating oxide or halide with moments into a metal.", "r²SCAN can give a metal moments that are too large, or that the real one lacks, and can choose the wrong order."], "caution": "Some of these results are doubtful; see the notes after them.", "structure": {"cell": {"a": 5.57, "b": 5.955, "c": 6.447, "alpha": 89.43, "beta": 89.02, "gamma": 62.34}, "sites": [["Ag", "1a", 0, 0, 0], ["Ag", "1a", 0.0098, 0.4941, 0.7451], ["Ag", "1a", 0.4989, 0.4954, 0.2561], ["Al", "1a", 0.9946, 0.0123, 0.4987], ["F", "1a", 0.1756, 0.6601, 0.4987], ["F", "1a", 0.2038, 0.601, 0.0044], ["F", "1a", 0.2068, 0.9993, 0.275], ["F", "1a", 0.2247, 0.0342, 0.6726], ["F", "1a", 0.7463, 0.0251, 0.3254], ["F", "1a", 0.7967, 0.4014, 0.0019], ["F", "1a", 0.801, 0.9903, 0.7233], ["F", "1a", 0.8136, 0.3654, 0.4978]], "relaxed_in": "r²SCAN", "starting_structure": "a calculated one from the Alexandria database"}, "values": {"magnetic_order": "antiferromagnetic", "kind_of_order_is_decided_in_this_method": true, "net_moment_μB_per_formula_unit": 0.0, "site_moments_μB": {"Ag1": [0.56, -0.56], "Ag2": [0.19, -0.19], "Ag3": [0.32, -0.32], "F6": [0.19, -0.19], "F2": [0.08, -0.08], "F1": [0.05, -0.05], "F7": [0.09, -0.09], "F3": [0.09, -0.09]}, "list_of_orders_from_another_structure_or_filling": [{"order": "the ground state's order (spins opposed in 1/4 of the Ag–Ag pairs at 3.40 Å, half at 4.23 Å, half at 4.34 Å and 6/7 at 5.64 Å)", "energy_meV_per_magnetic_atom": -6.3}, {"order": "spins opposed in none of the Ag–Ag pairs at 3.40 Å, all at 4.23 Å, none at 4.34 Å and 4/7 at 5.64 Å", "energy_meV_per_magnetic_atom": -2.7}, {"order": "parallel spins", "energy_meV_per_magnetic_atom": 0}, {"order": "spins opposed in half of the Ag–Ag pairs at 3.40 Å, all at 4.23 Å, none at 4.34 Å and 2/7 at 5.64 Å", "energy_meV_per_magnetic_atom": 4.7}]}, "ground_state": {"method": "r²SCAN", "program": "dft", "energy_above_hull_meV_per_atom": 73}, "notes_on_the_results": {"notes": ["By their coarse meshes of k-points, the list's energies can be several meV off.", "The runs in the list of orders had another structure, spin state or filling of the orbitals than the ground state, so their energies don't measure the coupling of its spins.", "The crystal's structure is within 0.1 Å of space group C2.", "The crystal's relaxation began in space group C222 with 12 atoms in the primitive cell, and didn't keep that symmetry.", "Spins are parallel out to 3.39 Å, and opposed in all of the Ag1–Ag3 pairs at 3.43 Å. That leaves out the Ag atoms with smaller moments. The spins form (101) layers 1.0 to 3.0 Å apart, two up and two down. The pairs that F bridges at over 140° are Ag–F–Ag at 4.28 Å (145°), all opposed; and Ag–F–Ag at 4.31 Å (151 to 154°), half opposed.", "This is the lowest state found from 12 collinear starts. The list's distances and energies, per magnetic atom, are from rougher runs with fewer k-points, on the structure to which parallel spins first relaxed. With the two compared states relaxed and with the full k-points, this state lies 5.2 meV per magnetic atom below parallel spins. The list leaves out further states, from +5.4 up. The atoms that count as magnetic here are 2/3 of the Ag.", "Parallel spins gain 24 meV per magnetic atom by a distortion that changes the crystal's symmetry, to which an opposed order led, and the comparison allows for that."]}}